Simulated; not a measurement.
{"formula": "SrY2Ga6", "space_group": "P6/mmm", "property": "Bader charges", "method": {"name": "r²SCAN, with Bader's analysis of the density", "program": "our DFT code", "known_error": "In our tests on over 100 crystals, our DFT code's and VASP's mean charges of an element differed by 0.01 e in the median, and by about 0.3 e at most, in perchlorates, where our DFT code's match a calculation with all the electrons."}, "notes": ["A Bader charge is not an oxidation state: in a salt it's usually smaller, and in an alloy it also counts how the atoms share the space.", "Our own script averages the atoms' charges, and gives any maximum of the density on a bond between two like atoms of a non-metal or metalloid to those atoms.", "Electrons between the atoms, as in an electride, count as an atom's unless the density has a maximum there."], "values": {"mean_charges_e": {"Sr": 1.34, "Y": 1.67, "Ga": -0.78}, "mean_basin_volumes_Å3": {"Sr": 18.6, "Y": 17.8, "Ga": 24.3}}, "structure": {"cell": {"a": 7.32, "c": 4.307}, "sites": [["Sr", "1a", 0, 0, 0], ["Y", "2c", "1/3", "2/3", 0], ["Ga", "6k", 0.3367, 0, 0.5]], "relaxed_in": "r²SCAN", "starting_structure": "a calculated one from the Alexandria database"}, "ground_state": {"method": "r²SCAN", "program": "our DFT code", "energy_above_hull_meV_per_atom": 33, "magnetic_order": "none"}, "run_times": {"this_property": ["Our DFT code, r²SCAN single point with Bader charges (9 atoms, 588 k-points): 18 s on 4 vCPUs (AMD EPYC)."]}}